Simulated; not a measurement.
{"formula": "Cs3PuO4(OH)2·H2O", "space_group": "P2_1/c", "property": "Bader charges", "method": {"name": "r²SCAN+U (U = 1 eV on Pu), with Bader's analysis of the density", "program": "our DFT code", "known_error": "In our tests on over 100 crystals, our DFT code's and VASP's mean charges of an element differed by 0.01 e in the median, and by about 0.3 e at most, in perchlorates, where our DFT code's match a calculation with all the electrons."}, "notes": ["Sites are numbered by element in the order of the structure's list, and are given only where an element's atoms differ by 0.05 e or more.", "A Bader charge is not an oxidation state: in a salt it's usually smaller, and in an alloy it also counts how the atoms share the space.", "Our own script averages the atoms' charges, and gives any maximum of the density on a bond between two like atoms of a non-metal or metalloid to those atoms.", "The values leave out spin–orbit coupling.", "The remaining notes are on the crystal's structure and ground state.", "With spin–orbit coupling a gap in r²SCAN+U is usually too narrow, so it needn't be nearer the real one than the gap without.", "r²SCAN+U can choose the wrong magnetic order, or give one to a crystal that really has none."], "caution": "The crystal's structure or ground state is in some doubt; see the notes after the results.", "values": {"mean_charges_e": {"Cs": 0.89, "Pu": 2.74, "O": -1.11, "H": 0.59}, "charges_of_unlike_sites_e": {"O1": -1.32, "O2": -1.27, "O3": -0.97, "O4": -0.98, "O5": -1.26, "O6": -0.97, "O7": -0.98, "H1": 0.55, "H2": 0.63, "H3": 0.62, "H4": 0.55}, "mean_basin_volumes_Å3": {"Cs": 34.7, "Pu": 13.4, "O": 17.2, "H": 2.1}}, "structure": {"cell": {"a": 6.737, "b": 11.73, "c": 14.089, "beta": 117.41}, "sites": [["Cs", "4e", 0.0218, 0.2203, 0.2474], ["Cs", "4e", 0.2573, 0.6226, 0.0547], ["Cs", "4e", 0.4579, 0.5399, 0.6293], ["Pu", "4e", 0.381, 0.2046, 0.5933], ["O", "4e", 0.0404, 0.018, 0.8639], ["O", "4e", 0.0723, 0.1693, 0.0087], ["O", "4e", 0.2134, 0.1148, 0.6399], ["O", "4e", 0.2767, 0.1179, 0.4674], ["O", "4e", 0.3144, 0.5762, 0.8213], ["O", "4e", 0.453, 0.7043, 0.453], ["O", "4e", 0.488, 0.2116, 0.2205], ["H", "4e", 0.0406, 0.1195, 0.0548], ["H", "4e", 0.0546, 0.0782, 0.9175], ["H", "4e", 0.0907, 0.5408, 0.7043], ["H", "4e", 0.3059, 0.5192, 0.8688]], "relaxed_in": "r²SCAN+U (U = 1 eV on Pu)", "starting_structure": "a calculated one from the Materials Project"}, "ground_state": {"method": "r²SCAN+U", "program": "our DFT code", "energy_above_hull_meV_per_atom": 0, "magnetic_order": "ferromagnetic", "kind_of_order_is_decided_in_this_method": false}, "notes_on_the_results": {"notes": ["The remaining notes are on the crystal's structure and ground state.", "The ground state's moments on plutonium are the spins alone, without the orbital moments that spin–orbit coupling brings. The real moments on plutonium, and their order, may be quite different, or they may vanish.", "The magnetic order is undecided, since the lowest states are too close to rank with confidence.", "The ground state's band edges weren't searched for again with spin–orbit coupling, so its gap with that may be too wide."]}, "run_times": {"this_property": ["Our DFT code, r²SCAN+U single point with Bader charges (60 atoms, 54 k-points, spin-polarised): 2.4 min on 16 vCPUs (AMD EPYC)."]}}